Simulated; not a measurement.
{"material": "amorphous Ta₀.₆Ho₀.₄O₂.₁ on 4H-SiC", "family": "amorphous insulators on GaN and silicon carbide", "design": {"channel": "4H-SiC", "host": "Ta", "guest": "Ho", "share": 0.4, "nitrogen": 0}, "what": "one cell of amorphous Ta₀.₆Ho₀.₄O₂.₁", "formula": "Ho12Ta18O63", "method": "Quenched from the melt with the learned potential PET-MAD, which also gave the vibrations, and relaxed with its cell in r²SCAN (our DFT code). The gap with vibrations is from one snapshot, so its difference from the gap at rest is noisy. A gap is at Γ. It passes over one filled level for every 20 anions, and up to as many empty ones that are spread over fewer than ten atoms. The optical permittivity is from r²SCAN in VASP.", "check_against_measurements": {"summary": "Barriers for holes were compared with 18 photoemission values from three groups, mostly of simple oxides on GaN. A change of insulator within one group's values was 0.63 eV off, against 1.03 eV for predicting no change, but among the metal oxides alone it was hardly better than predicting no change. Barriers for electrons failed the same check (1.6 eV off, no better than no change), and oxynitrides, the interface's own dipole and the other properties are unchecked.", "properties": {"barrier for holes": {"bar": "missed, with an error in a change of 0.63 eV, where 0.5 was allowed and predicting no change gives 1.03", "least_change_taken_as_resolved": "0.65 eV"}}, "failed": {"barrier for electrons": "an error in a change of 1.63 eV, against a bar of 0.50 and 1.60 for predicting no change"}}, "known_limit": "Against 12 measured cases on GaN and SiC, ten of this method's conduction edges were within about 0.8 eV, as often high as low. MgO's was about 3 eV too low, and that of an oxide of Al and Ti 1.5 eV too high. So a change in the barrier for electrons between insulators was no better than predicting none. Where our DFT code holds a lanthanide's 4f shell in the core, it uses pslibrary's PAW files with an added f projector. That projector was set by agreement with VASP, so a repeat in VASP isn't wholly independent.", "caveats": ["The learned potential treated Ho as Y. DFT has Ho with its 4f shell in the core, so the edges leave out any 4f levels.", "By our own rule, a cell is partly crystallised if its cations' strongest Bragg peak is over half a perfect crystal's. Glassy ones have 0.15 to 0.4 of it, and some lie between.", "The hybrid's gaps of these glasses can miss those of real films by about 2 eV either way. Silica's is 9.9 eV against a measured 8.9 (Afanas'ev and Stesmans, 2000), and MgO's barriers on GaN are 2.3 eV for holes and 0.1 for electrons, against a measured 1.2 and 2.8 (Supardan and colleagues, 2019)."], "quench_ps": 13.8, "partly_crystallised": false, "density_g_cm3": 7.379, "optical_permittivity_zz": 3.614, "gap_ev": {"r2scan": 4.6, "hse06": 5.73, "dielectric_dependent_pbe0": 6.765, "dielectric_dependent_pbe0_with_vibrations": 6.624}, "cations": {"Ho": {"anions_around": 6.583, "median_bond_angstrom": 2.301}, "Ta": {"anions_around": 5.444, "median_bond_angstrom": 1.954}}, "largest_force_left_ev_angstrom": 0.029, "structure_from_learned_potential": {"lattice_angstrom": [[11.246, 0.0, 0.0], [0.0, 11.246, 0.0], [0.0, 0.0, 11.246]], "sites_fractional": [["Ho", 0.8998, 0.5015, 0.7527], ["O", 0.856, 0.2766, 0.128], ["Ta", 0.1869, 0.9868, 0.6179], ["Ho", 0.4672, 0.6055, 0.9865], ["O", 0.626, 0.7067, 0.9201], ["Ho", 0.2362, 0.2673, 0.5053], ["Ta", 0.5028, 0.8787, 0.1521], ["Ta", 0.9665, 0.7078, 0.9476], ["O", 0.2743, 0.5616, 0.9448], ["Ho", 0.664, 0.2912, 0.4911], ["O", 0.1516, 0.4339, 0.4464], ["O", 0.7328, 0.1088, 0.8208], ["Ta", 0.9861, 0.4083, 0.4644], ["O", 0.6396, 0.8684, 0.7518], ["O", 0.3805, 0.2024, 0.3958], ["O", 0.4456, 0.0652, 0.7902], ["O", 0.7549, 0.6209, 0.7065], ["Ta", 0.4005, 0.2308, 0.7461], ["O", 0.0475, 0.1142, 0.895], ["O", 0.1746, 0.0827, 0.4659], ["Ta", 0.4385, 0.5371, 0.6159], ["O", 0.6629, 0.3711, 0.2968], ["Ho", 0.0626, 0.9675, 0.0413], ["O", 0.504, 0.5628, 0.7799], ["O", 0.8652, 0.6726, 0.2981], ["O", 0.3074, 0.9419, 0.3342], ["O", 0.5667, 0.2139, 0.6587], ["O", 0.3483, 0.5985, 0.4833], ["Ta", 0.6205, 0.6976, 0.7511], ["Ta", 0.8393, 0.0322, 0.4321], ["O", 0.3705, 0.7709, 0.88], ["Ho", 0.9294, 0.1676, 0.7107], ["O", 0.1039, 0.3264, 0.0494], ["Ta", 0.7653, 0.5118, 0.3234], ["O", 0.254, 0.9225, 0.7576], ["O", 0.7196, 0.3434, 0.95], ["Ta", 0.4551, 0.0594, 0.3724], ["Ta", 0.7956, 0.1297, 0.1752], ["O", 0.9296, 0.7992, 0.0897], ["Ta", 0.2237, 0.6768, 0.8478], ["O", 0.8691, 0.8079, 0.8646], ["O", 0.8046, 0.4306, 0.4734], ["O", 0.6446, 0.1875, 0.1345], ["O", 0.9875, 0.9588, 0.4075], ["O", 0.6085, 0.1082, 0.4251], ["O", 0.2625, 0.9967, 0.9961], ["O", 0.1109, 0.673, 0.3584], ["O", 0.7832, 0.3324, 0.7113], ["O", 0.7944, 0.1224, 0.5745], ["O", 0.854, 0.0328, 0.0526], ["Ta", 0.1236, 0.2599, 0.9055], ["Ho", 0.7133, 0.8002, 0.3279], ["O", 0.2056, 0.8367, 0.5361], ["O", 0.47, 0.0411, 0.2051], ["Ta", 0.1433, 0.9862, 0.3242], ["O", 0.0235, 0.3352, 0.7957], ["O", 0.5086, 0.3016, 0.8565], ["O", 0.2664, 0.1453, 0.6598], ["O", 0.9892, 0.5315, 0.5785], ["O", 0.0115, 0.2645, 0.5441], ["O", 0.6518, 0.6181, 0.3652], ["O", 0.1113, 0.0875, 0.2038], ["Ho", 0.9567, 0.4384, 0.1005], ["O", 0.033, 0.0108, 0.66], ["O", 0.7809, 0.981, 0.2772], ["O", 0.4435, 0.9727, 0.5292], ["O", 0.276, 0.618, 0.698], ["O", 0.2856, 0.2579, 0.8701], ["O", 0.9471, 0.4497, 0.301], ["O", 0.5142, 0.703, 0.6054], ["O", 0.5282, 0.4434, 0.0818], ["O", 0.6618, 0.838, 0.1338], ["Ho", 0.7171, 0.9006, 0.9447], ["Ta", 0.3684, 0.9451, 0.8877], ["O", 0.1218, 0.7933, 0.9447], ["O", 0.741, 0.9064, 0.4939], ["O", 0.3551, 0.3661, 0.6442], ["Ta", 0.6696, 0.2615, 0.8115], ["O", 0.5254, 0.8543, 0.3286], ["Ta", 0.0181, 0.7105, 0.2303], ["Ho", 0.616, 0.0137, 0.6246], ["O", 0.7653, 0.5009, 0.1472], ["Ho", 0.3958, 0.7921, 0.4618], ["O", 0.8426, 0.1801, 0.3429], ["O", 0.5542, 0.4478, 0.5473], ["O", 0.0575, 0.6079, 0.1087], ["O", 0.0581, 0.6345, 0.8017], ["Ho", 0.1585, 0.628, 0.5362], ["O", 0.896, 0.552, 0.9428], ["O", 0.4188, 0.7419, 0.1232], ["O", 0.106, 0.8576, 0.2134], ["Ta", 0.6631, 0.3631, 0.115], ["O", 0.5147, 0.9387, 0.9848]]}, "structure_after_r2scan": {"lattice_angstrom": [[11.294, 0.212, 0.077], [0.212, 10.956, 0.019], [0.077, 0.019, 11.36]], "sites_fractional": [["Ho", 0.9061, 0.5008, 0.759], ["O", 0.8554, 0.2764, 0.1381], ["Ta", 0.193, 0.988, 0.6114], ["Ho", 0.464, 0.6058, 0.9864], ["O", 0.6185, 0.7089, 0.9189], ["Ho", 0.2378, 0.2703, 0.5051], ["Ta", 0.4985, 0.8883, 0.1471], ["Ta", 0.9663, 0.7065, 0.953], ["O", 0.2786, 0.5579, 0.9416], ["Ho", 0.6739, 0.2856, 0.4896], ["O", 0.1499, 0.4384, 0.4494], ["O", 0.7296, 0.1023, 0.8303], ["Ta", 0.9848, 0.4151, 0.4698], ["O", 0.639, 0.8697, 0.7492], ["O", 0.3782, 0.211, 0.3929], ["O", 0.4452, 0.0579, 0.7785], ["O", 0.7544, 0.6151, 0.7126], ["Ta", 0.4042, 0.2307, 0.7423], ["O", 0.0405, 0.1066, 0.8866], ["O", 0.1767, 0.0865, 0.4602], ["Ta", 0.4406, 0.5361, 0.6158], ["O", 0.664, 0.3735, 0.3025], ["Ho", 0.0568, 0.9695, 0.044], ["O", 0.5029, 0.5608, 0.7795], ["O", 0.8643, 0.6747, 0.2965], ["O", 0.3091, 0.9403, 0.3272], ["O", 0.572, 0.2116, 0.659], ["O", 0.3506, 0.5965, 0.4835], ["Ta", 0.6172, 0.6956, 0.7522], ["Ta", 0.8477, 0.024, 0.4385], ["O", 0.3662, 0.771, 0.8842], ["Ho", 0.9308, 0.1667, 0.7105], ["O", 0.0974, 0.3159, 0.0417], ["Ta", 0.7639, 0.5139, 0.3258], ["O", 0.2525, 0.9197, 0.7536], ["O", 0.7131, 0.3379, 0.9562], ["Ta", 0.4539, 0.0627, 0.3678], ["Ta", 0.8004, 0.125, 0.1806], ["O", 0.9329, 0.8009, 0.0941], ["Ta", 0.2226, 0.6763, 0.8467], ["O", 0.8631, 0.8053, 0.8719], ["O", 0.8044, 0.4351, 0.4765], ["O", 0.6482, 0.1833, 0.145], ["O", 0.999, 0.9493, 0.4142], ["O", 0.6042, 0.1082, 0.4225], ["O", 0.2516, 0.0088, 0.9874], ["O", 0.1059, 0.6751, 0.3634], ["O", 0.7896, 0.3307, 0.722], ["O", 0.7939, 0.1164, 0.5788], ["O", 0.8563, 0.0335, 0.0519], ["Ta", 0.1248, 0.2484, 0.8997], ["Ho", 0.7124, 0.8073, 0.317], ["O", 0.2162, 0.8346, 0.53], ["O", 0.4603, 0.0539, 0.2005], ["Ta", 0.1441, 0.9854, 0.3214], ["O", 0.0314, 0.3316, 0.7891], ["O", 0.5058, 0.3024, 0.8536], ["O", 0.268, 0.1465, 0.6548], ["O", 0.9884, 0.5396, 0.5842], ["O", 0.0082, 0.2669, 0.5481], ["O", 0.6489, 0.6274, 0.3644], ["O", 0.097, 0.0893, 0.2049], ["Ho", 0.9585, 0.4349, 0.1075], ["O", 0.0375, 0.0097, 0.6515], ["O", 0.8076, 0.9723, 0.2789], ["O", 0.4395, 0.9731, 0.5236], ["O", 0.2748, 0.62, 0.697], ["O", 0.2875, 0.2506, 0.8654], ["O", 0.9473, 0.4484, 0.305], ["O", 0.5123, 0.7055, 0.6062], ["O", 0.5276, 0.4476, 0.09], ["O", 0.661, 0.8561, 0.1283], ["Ho", 0.7077, 0.9091, 0.9364], ["Ta", 0.361, 0.9482, 0.8833], ["O", 0.1176, 0.7952, 0.9443], ["O", 0.7412, 0.9017, 0.488], ["O", 0.3558, 0.3686, 0.6408], ["Ta", 0.6696, 0.2608, 0.8149], ["O", 0.5264, 0.8654, 0.3229], ["Ta", 0.0193, 0.7105, 0.2323], ["Ho", 0.61, 0.0097, 0.6163], ["O", 0.7646, 0.5018, 0.1506], ["Ho", 0.4017, 0.7894, 0.4544], ["O", 0.8335, 0.1775, 0.3544], ["O", 0.5596, 0.4439, 0.5492], ["O", 0.0617, 0.6014, 0.1147], ["O", 0.0586, 0.6301, 0.8091], ["Ho", 0.1609, 0.6294, 0.5358], ["O", 0.9007, 0.5466, 0.9495], ["O", 0.4233, 0.7448, 0.1234], ["O", 0.1124, 0.855, 0.2095], ["Ta", 0.6639, 0.3636, 0.1213], ["O", 0.5046, 0.9454, 0.9809]]}, "run_times": ["r²SCAN and HSE06 on the channel's crystal in our DFT code (8 atoms): 8 s on 16 vCPUs (Intel Xeon).", "melt, quench and vibrations of the glass with PET-MAD, 6 runs (93 atoms): 1,452 to 2,060 s each on 4 vCPUs (AMD EPYC).", "r²SCAN relaxation of the glass in our DFT code, 6 runs (93 atoms): 147 to 816 s each on 16 vCPUs (AMD EPYC, Intel Xeon).", "levels of the glass in our DFT code, once with HSE06 and twice with dielectric-dependent PBE0, 6 runs (93 atoms): 201 to 364 s each on 16 vCPUs (AMD EPYC, Intel Xeon).", "melt and quench of the insulator on the channel with PET-MAD, 10 runs (273 atoms): 1,102 to 1,738 s each on 16 vCPUs (AMD EPYC).", "r²SCAN relaxation of the stack in our DFT code, 10 runs (369 atoms): 293 to 980 s each on 16 vCPUs (Intel Xeon)."]}